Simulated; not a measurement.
{"formula": "La2MnRh3Sn4", "space_group": "P-4m2", "property": "electric field gradients and quadrupole couplings", "method": {"name": "r²SCAN", "program": "dft", "known_error": "In our tests on 74 crystals, none a known magnet or with a U, 83 quadrupole couplings lay typically 10% from the measured ones, but small ones can be far off, and in four salts with nearly degenerate d orbitals Fe's Mössbauer splittings were mostly 1.6 to 3 times too large."}, "notes": ["The gradients are for atoms at rest. Vzz is the tensor's principal value of largest size. A coupling is the size of eQVzz/h, for the isotope's tabulated quadrupole moment Q (Stone, IAEA, INDC(NDS)-0833, 2021). A site's number counts its element's sites in the structure's order.", "Spin–orbit coupling is left out, which can move the gradients at and beside Sn. In our tests it moved some heavy elements' by next to nothing, and Bi's in Bi₂Se₃ by over half.", "The remaining notes are on the crystal's structure and ground state.", "r²SCAN can give a metal moments that are too large, or that the real one lacks, and can choose the wrong order."], "structure": {"cell": {"a": 4.485, "c": 11.087}, "sites": [["La", "2g", 0, 0.5, 0.2543], ["Mn", "1a", 0, 0, 0], ["Rh", "1b", 0.5, 0.5, 0], ["Rh", "2g", 0, 0.5, 0.6271], ["Sn", "1c", 0.5, 0.5, 0.5], ["Sn", "1d", 0, 0, 0.5], ["Sn", "2g", 0, 0.5, 0.8627]], "relaxed_in": "r²SCAN", "starting_structure": "a calculated one from the Alexandria database"}, "values": {"sites": {"La": {"Vzz_1e21_V_per_m2": 6.13, "asymmetry": 0.04, "isotope": "139La", "quadrupole_coupling_size_MHz": 30.5, "highest_NQR_line_MHz": 6.54}, "Mn": {"Vzz_1e21_V_per_m2": -0.54, "asymmetry": 0.31, "Vzz_axis": "at right angles to c", "isotope": "55Mn", "quadrupole_coupling_size_MHz": 4.29, "highest_NQR_line_MHz": 1.27}, "Rh1": {"Vzz_1e21_V_per_m2": null}, "Rh2": {"Vzz_1e21_V_per_m2": -1.36, "asymmetry": 0.33}, "Sn1": {"Vzz_1e21_V_per_m2": -9.16, "asymmetry": 0.09}, "Sn2": {"Vzz_1e21_V_per_m2": -9.37, "asymmetry": 0.03}, "Sn3": {"Vzz_1e21_V_per_m2": 3.14, "asymmetry": 0.09}}}, "ground_state": {"method": "r²SCAN", "program": "dft", "energy_above_hull_meV_per_atom": 55, "magnetic_order": "antiferromagnetic"}, "notes_on_the_results": {"notes": ["In 10²¹ V/m², Vzz comes out as −0.06 (asymmetry 0.69) at Rh1. That isn't given as a value, since it changes much with the k-points.", "By Löwdin's projections, Mn's d orbitals hold 5.48 electrons, and dxy + dx²−y² − (dxz + dyz)/2 − dz² is 0.00, with z along the axis of Vzz. These counts move charge from anions to cations, so they compare only between sites with like neighbours, and to about 0.03 electron. A positive imbalance makes Vzz more positive, but uneven p orbitals, which aren't counted, often outweigh it.", "At La, Rh2, Sn1, Sn2 and Sn3, a coarser mesh of k-points may change the gradient by up to a quarter, or by 0.04 × 10²¹ V/m² where it is small.", "The gradients are those of the magnetic state, whose order, uneven filling of the orbitals or slight distortion can give a site a gradient or an asymmetry that the structure's symmetry forbids. Where it makes a site's atoms differ, the largest is given. Vzz runs from +5.82 to +6.13 at La and from +2.92 to +3.14 at Sn3. An NQR line leaves out the hyperfine field of that order, which would split it."]}, "run_times": {"this_property": ["r²SCAN single point with electric field gradients, 2 runs (20 atoms, spin-polarised): 56 s (216 k-points) and 80 s (400 k-points) on 16 vCPUs (AMD EPYC).", "r²SCAN single point (20 atoms, 216 k-points, spin-polarised): 96 s on 16 vCPUs (AMD EPYC).", "Together these used 62 vCPU-minutes."]}}